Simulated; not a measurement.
{"formula": "BaLaCrO4", "space_group": "I4mm", "property": "a calculation that gave no result", "of": {"calculation": "a switching path"}, "method": {"name": "a switching path, for the crystal as relaxed in r²SCAN+U (U = 1 eV on Cr)", "program": "The DFT code for the ground state"}, "notes": ["The remaining notes are on the crystal's structure and ground state.", "In our tests on oxides, the gap in r²SCAN with a U missed measured ones by 0.5 eV on average, and was about as often too wide as too narrow.", "r²SCAN+U can choose the wrong magnetic order, or give one to a crystal that really has none."], "structure": {"cell": {"a": 3.934, "c": 12.773}, "sites": [["Ba", "2a", 0, 0, 0], ["La", "2a", 0, 0, 0.2829], ["Cr", "2a", 0, 0, 0.645], ["O", "2a", 0, 0, 0.4738], ["O", "2a", 0, 0, 0.8008], ["O", "4b", 0, 0.5, 0.1547]], "relaxed_in": "r²SCAN+U (U = 1 eV on Cr)", "starting_structure": "a calculated one from the Alexandria database"}, "ground_state": {"method": "r²SCAN+U", "program": "dft", "energy_above_hull_meV_per_atom": 6, "magnetic_order": "antiferromagnetic"}, "notes_on_the_results": {"notes": ["The polarisation would be the change from a reference, a non-polar structure halfway to the reversed crystal, and each one that DFT was given couldn't be relaxed, or changed too far as it relaxed. The search found only far references, which take a large shear, or a shift of over 1.2 Å for some atom or 0.56 Å as a root mean square. A real crystal may well not switch by so long a route."]}, "run_times": {"this_calculation": ["r²SCAN+U relaxation, 3 runs (14 atoms, spin-polarised): from 12 s (192 k-points, 2 steps) to 84 s (48 k-points, 26 steps) on 16 vCPUs, summing to 2.3 min."]}}